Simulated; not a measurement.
{"material": "I4₁md NbP(101) on I-4 Zr₃Te(100)", "family": "joints between two conductors", "design": {"substrate": "Zr3Te", "film": "NbP", "fit": 1}, "method": "One abrupt interface between two stoichiometric slabs in vacuum, at 0 K, with the film strained to the substrate. Indices are on the axes of each space group's standard setting. Each crystal was relaxed beforehand in r²SCAN+rVV10 in VASP. The learned potential PET-MAD ranked its faces and endings, and with D3 chose the arrangement, and but for magnetic metals and some other magnets set the film's thinning and inner displacements and each slab's far face, which DFT holds as they are. r²SCAN+rVV10 in our DFT code (PAW, 480 eV, dipole correction) relaxed up to 6 Å on each side of the interface, and the same atoms of each slab alone, for up to three pairs of endings. The values are those of the pair with the highest work of separation less the cost of its two cuts, which is the potential's less what the bare slabs gain in DFT.", "check_against_measurements": {"summary": "The works were compared with published values for 30 pairs. The 6 pairs of solid elements, whose values rest on estimated surface energies, were 0.27 J/m² off (root mean square), but the 24 of a metal on a carbide, nitride or boride, mostly measured as liquid drops and then raised by 28% (the median by which the solid metals' calculated surface energies exceed their liquids' measured surface tensions), were 1.3 J/m² too high on average, and their differences hardly beat predicting none (1.15 against 1.26 J/m²). The work functions of 41 faces, nearly all of elements, were 0.31 eV off, and 0.11 eV too low on average. Works between other compounds, and the distance, are unchecked. About a fifth of the library was added after this comparison: most of its magnets, ordered alloys and semimetals, every crystal of over 24 atoms, and those with Pr, Nd or a noble gas.", "properties": {"work of separation": {"bar": "missed, with an error in a change of 1.18 J/m², against a bar of 0.45 and 1.44 for predicting no change", "least_change_taken_as_resolved": "1.45 J/m²"}, "contact potential": {"bar": "missed, with an error in a change of 0.41 eV, against a bar of 0.30 and 0.82 for predicting no change", "least_change_taken_as_resolved": "0.45 eV"}}}, "warnings": ["Nothing tests how far the two crystals would react in time, or whether this interface could be grown. Other faces, endings or oxygen contents can give very different values."], "caution": "Some of these results are doubtful; see the notes after them.", "substrate": {"formula": "Zr3Te", "space_group": "I-4", "lattice_lengths_A": [11.365, 11.365, 5.649], "face": "(100)", "cells_in_the_ending": 1, "outer_planes_before_relaxing": "Zr, ZrTe at 0.7 Å, Zr at 0.9 Å, ZrTe at 1.6 Å", "on_the_relaxed_bare_face": "each element's outermost atom lies at a depth of 0.0 Å for Zr and 0.2 Å for Te", "bare_work_function_eV": 3.16}, "film": {"formula": "NbP", "space_group": "I4_1md", "lattice_lengths_A": [3.334, 3.334, 11.399], "face": "(101)", "cells_in_the_ending": 1, "outer_planes_before_relaxing": "P, P at 0.8 Å, Nb at 1.3 Å, Nb at 2.1 Å", "on_the_relaxed_bare_face": "each element's outermost atom lies at a depth of 0.0 Å for P and 1.3 Å for Nb", "note": "The lattice lengths are the unstrained crystal's, and the bare levels the strained film's.", "bare_work_function_eV": 5.62}, "fit": "7 cells of NbP(101) on 2 of Zr₃Te(100), with [10-1] along [001], in 128.4 Å² and 208 atoms; the film is strained by −2.6% and −4.9% in the plane and +3.0% along its normal", "values": {"work_of_separation_J_per_m2": 3.52, "shortest_distance_across_A": 2.45, "contact_potential_eV": 2.46}, "standard_errors": {"work_of_separation_J_per_m2": 0.01, "contact_potential_eV": 0.04, "shortest_distance_across_A": 0.03}, "definitions": {"work_of_separation_J_per_m2": "The energy to part the interface into two relaxed slabs, with the film still strained.", "shortest_distance_across_A": "The shortest distance between an atom of the substrate and one of the film.", "contact_potential_eV": "The film's work function less the substrate's, on the bare faces that join.", "standard_errors": "Rough allowances for tied endings, a field in a slab, charge in r²SCAN's bands or a semimetal's gap on the k-mesh. They aren't statistical, and leave out the method's own error."}, "search": ["the learned potential PET-MAD, with D3's dispersion, relaxed 96 placings of 6 pairs of endings, and has a work of separation of 3.62 J/m² for this one", "Zr₃Te ends, before relaxing and in one cell of its face, in Zr, ZrTe at 0.7 Å, Zr at 0.9 Å, ZrTe at 1.6 Å", "NbP ends, before relaxing and in one cell of its face, in P, P at 0.8 Å, Nb at 1.3 Å, Nb at 2.1 Å"], "other_endings": ["in the same DFT with Zr₃Te ending in Zr₂, ZrTe at 0.9 Å, ZrTe at 1.5 Å, Zr₂ at 2.2 Å, which ranks 0.02 J/m² behind: contact potential +2.37 eV and work of separation 3.50 J/m², with a bare work function of 3.25 eV for Zr₃Te and P–Zr nearest across (its joined cell's furthest atom, of P, moved 2.33 Å; less sure, for a rearranged joined cell and the start of a reaction or of mixing)", "in the same DFT with Zr₃Te ending in Zr₂, ZrTe at 0.9 Å, ZrTe at 1.5 Å, Zr₂ at 2.2 Å and NbP ending in P, Nb at 0.5 Å, Nb at 1.3 Å, P at 2.4 Å, which ranks 0.45 J/m² behind: contact potential +1.18 eV and work of separation 2.86 J/m², with a bare work function of 3.25 eV for Zr₃Te, a bare work function of 4.43 eV for NbP and P–Zr nearest across (its joined cell's furthest atom, of Zr, moved 1.86 Å; less sure, for a rearranged joined cell)", "another pair of endings ties with the first, in this ranking or in the potential's alone, so its values could have come first"], "bonding": "shortest distance across 2.45 Å (P–Zr, the film's atom first); contacts within 1.17 times their covalent radii and 0.7 Å of both atoms' shortest: P–Zr 26.5 per nm² at 2.45–2.86 Å, Nb–Zr 3.9 per nm² at 2.82–3.28 Å", "structure": {"cell_A": [[-11.298, 0.0, 0.0], [-5.649, -11.365, 0.0], [0.0, 0.0, 43.2]], "symbols": "Zr Zr Te Zr Zr Te Zr Zr Zr Zr Te Zr Zr Te Zr Zr Zr Zr Te Zr Zr Te Zr Zr Zr Zr Te Zr Zr Te Zr Zr Zr Zr Te Zr Zr Te Zr Zr Zr Zr Te Zr Zr Te Zr Zr Zr Zr Te Zr Zr Te Zr Zr Zr Zr Te Zr Zr Te Zr Zr Zr Zr Te Zr Zr Te Zr Zr Zr Zr Te Zr Zr Te Zr Zr Zr Zr Te Zr Zr Te Zr Zr Zr Zr Te Zr Zr Te Zr Zr Nb Nb P P Nb Nb P P Nb Nb P P Nb Nb P P Nb Nb P P Nb Nb P P Nb Nb P P Nb Nb P P Nb Nb P P Nb Nb P P Nb Nb P P Nb Nb P P Nb Nb P P Nb Nb P P Nb Nb P P Nb Nb P P Nb Nb P P Nb Nb P P Nb Nb P P Nb Nb P P Nb Nb P P Nb Nb P P Nb Nb P P Nb Nb P P Nb Nb P P Nb Nb P P Nb Nb P P Nb Nb P P", "substrate_atoms": 96, "positions_from_the_learned_potential_A": [[-8.3, -1.0, 7.08], [-5.67, -10.21, 7.31], [-9.77, -3.49, 7.18], [-6.93, -4.08, 7.75], [-6.81, -7.3, 8.34], [-9.62, -7.96, 8.09], [-5.74, -1.24, 8.8], [-8.29, -10.47, 9.11], [-9.99, -5.38, 9.45], [-8.42, -2.49, 9.9], [-7.17, -5.27, 10.31], [-5.66, -9.26, 10.32], [-8.52, -7.76, 11.1], [-10.01, -0.41, 11.19], [-11.23, -3.19, 11.47], [-7.18, -0.24, 12.0], [-11.08, -6.62, 12.39], [-8.69, -4.51, 12.63], [-6.93, -8.96, 13.19], [-9.76, -9.76, 13.34], [-9.76, -1.61, 13.78], [-6.93, -2.4, 13.93], [-8.69, -6.85, 14.5], [-11.08, -4.75, 14.73], [-7.18, -11.15, 15.17], [-11.22, -8.15, 15.68], [-10.02, -11.0, 15.97], [-8.55, -3.57, 16.03], [-5.72, -2.12, 16.77], [-7.19, -6.05, 16.84], [-8.4, -8.9, 17.13], [-10.01, -5.9, 17.64], [-8.27, -0.9, 17.86], [-5.65, -10.13, 18.37], [-9.9, -3.34, 18.98], [-7.1, -4.16, 18.96], [-6.84, -7.27, 19.47], [-9.82, -7.9, 19.69], [-6.23, -1.74, 20.18], [-7.91, -10.08, 20.23], [-10.95, -5.41, 23.03], [-9.29, -2.76, 22.16], [-8.16, -5.42, 21.38], [-15.77, -10.18, 22.31], [-6.71, -7.23, 23.06], [-8.86, -0.55, 20.55], [-12.28, -2.33, 23.12], [-6.87, -0.59, 23.1], [-2.65, -1.0, 7.08], [-11.32, -10.21, 7.31], [-4.12, -3.49, 7.18], [-12.58, -4.08, 7.75], [-12.46, -7.3, 8.34], [-3.97, -7.96, 8.09], [-11.39, -1.24, 8.8], [-13.94, -10.47, 9.11], [-4.34, -5.38, 9.45], [-2.77, -2.49, 9.9], [-12.82, -5.27, 10.31], [-11.3, -9.26, 10.32], [-14.17, -7.76, 11.1], [-4.36, -0.41, 11.19], [-5.58, -3.19, 11.47], [-1.53, -0.24, 12.0], [-5.43, -6.62, 12.39], [-3.04, -4.51, 12.63], [-12.58, -8.96, 13.19], [-15.41, -9.76, 13.34], [-4.11, -1.61, 13.78], [-1.28, -2.4, 13.93], [-14.34, -6.85, 14.5], [-5.43, -4.75, 14.73], [-12.83, -11.15, 15.17], [-5.57, -8.15, 15.68], [-15.67, -11.0, 15.97], [-2.9, -3.57, 16.03], [-11.37, -2.12, 16.77], [-12.84, -6.05, 16.84], [-14.05, -8.9, 17.13], [-4.36, -5.9, 17.64], [-2.61, -0.86, 18.08], [-11.34, -10.14, 18.28], [-4.22, -3.26, 18.82], [-12.74, -3.97, 18.85], [-12.57, -6.92, 19.69], [-4.04, -8.01, 19.95], [-11.71, -1.19, 20.25], [-13.06, -9.63, 20.62], [-4.7, -5.29, 20.89], [-3.36, -2.06, 21.36], [-13.25, -4.64, 21.56], [-10.86, -8.69, 22.9], [-13.98, -7.27, 22.76], [-10.49, -10.92, 21.14], [-6.42, -3.8, 23.08], [-7.17, -10.5, 23.14], [-5.15, -5.57, 36.12], [-13.14, -5.57, 35.46], [-3.68, -7.19, 35.04], [-11.98, -7.19, 34.04], [-4.06, -5.57, 33.06], [-12.3, -5.57, 32.18], [-14.09, -7.19, 31.62], [-10.97, -7.19, 30.84], [-3.11, -5.57, 29.71], [-11.35, -5.55, 28.95], [-13.1, -7.18, 28.33], [-4.4, -5.58, 27.53], [-13.47, -5.62, 26.42], [-4.76, -7.16, 25.62], [-12.14, -7.15, 24.82], [-4.51, -5.63, 23.53], [-10.8, -7.19, 36.12], [-7.49, -7.19, 35.46], [-9.33, -8.82, 35.04], [-6.33, -8.81, 34.04], [-9.71, -7.19, 33.06], [-6.65, -7.19, 32.18], [-8.44, -8.82, 31.62], [-5.32, -8.81, 30.84], [-8.76, -7.19, 29.71], [-5.69, -7.19, 28.93], [-7.45, -8.82, 28.32], [-10.04, -7.18, 27.64], [-7.86, -7.2, 26.44], [-10.43, -8.75, 25.81], [-6.54, -8.82, 25.04], [-9.16, -7.18, 24.16], [-10.8, -10.44, 36.12], [-7.49, -10.44, 35.46], [-3.68, -0.7, 35.04], [-0.68, -0.7, 34.04], [-9.71, -10.44, 33.06], [-6.65, -10.44, 32.18], [-2.79, -0.7, 31.62], [-10.97, -0.7, 30.84], [-8.76, -10.44, 29.71], [-5.7, -10.45, 28.93], [-1.83, -0.72, 28.27], [-10.05, -10.44, 27.59], [-7.87, -10.43, 26.41], [-4.78, -0.68, 25.72], [-0.92, -0.72, 25.07], [-9.33, -10.38, 24.31], [-5.15, -8.81, 36.12], [-13.14, -8.81, 35.46], [-14.97, -10.44, 35.04], [-11.98, -10.44, 34.04], [-15.36, -8.82, 33.06], [-12.3, -8.81, 32.18], [-14.09, -10.44, 31.62], [-10.97, -10.44, 30.84], [-14.41, -8.81, 29.71], [-11.35, -8.82, 28.95], [-13.11, -10.44, 28.3], [-4.42, -8.82, 27.54], [-13.5, -8.78, 26.44], [-16.1, -10.47, 25.67], [-12.15, -10.32, 24.99], [-14.81, -8.95, 24.34], [-5.15, -2.32, 36.12], [-1.84, -2.32, 35.46], [-3.68, -3.95, 35.04], [-11.98, -3.94, 34.04], [-4.06, -2.32, 33.06], [-12.3, -2.32, 32.18], [-2.79, -3.95, 31.62], [-10.97, -3.94, 30.84], [-3.11, -2.32, 29.71], [-11.36, -2.32, 28.94], [-13.12, -3.95, 28.28], [-4.4, -2.33, 27.55], [-2.22, -2.39, 26.35], [-4.77, -3.98, 25.65], [-12.16, -4.06, 25.02], [-3.57, -2.32, 24.09], [-10.8, -0.7, 36.12], [-7.49, -0.7, 35.46], [-9.33, -2.32, 35.04], [-6.33, -2.32, 34.04], [-9.71, -0.7, 33.06], [-6.65, -0.7, 32.18], [-8.44, -2.32, 31.62], [-5.32, -2.32, 30.84], [-8.76, -0.7, 29.71], [-5.69, -0.7, 28.94], [-7.46, -2.29, 28.32], [-10.05, -0.73, 27.55], [-7.86, -0.65, 26.37], [-10.4, -2.35, 25.64], [-6.52, -2.26, 25.08], [-9.22, -0.72, 24.08], [-10.8, -3.94, 36.12], [-7.49, -3.94, 35.46], [-9.33, -5.57, 35.04], [-6.33, -5.57, 34.04], [-9.71, -3.94, 33.06], [-6.65, -3.94, 32.18], [-8.44, -5.57, 31.62], [-5.32, -5.57, 30.84], [-8.76, -3.94, 29.71], [-5.69, -3.94, 28.93], [-7.45, -5.57, 28.33], [-10.05, -3.9, 27.59], [-7.83, -3.92, 26.48], [-10.36, -5.58, 25.8], [-6.62, -5.55, 25.07], [-9.01, -4.01, 24.31]], "relaxed_positions_A": [[-8.3, -1.0, 7.08], [-5.67, -10.21, 7.31], [-9.77, -3.49, 7.18], [-6.93, -4.08, 7.75], [-6.81, -7.3, 8.34], [-9.62, -7.96, 8.09], [-5.74, -1.24, 8.8], [-8.29, -10.47, 9.11], [-9.99, -5.38, 9.45], [-8.42, -2.49, 9.9], [-7.17, -5.27, 10.31], [-5.66, -9.26, 10.32], [-8.52, -7.76, 11.1], [-10.01, -0.41, 11.19], [-11.23, -3.19, 11.47], [-7.18, -0.24, 12.0], [-11.08, -6.62, 12.39], [-8.69, -4.51, 12.63], [-6.93, -8.96, 13.19], [-9.76, -9.76, 13.34], [-9.76, -1.61, 13.78], [-6.93, -2.4, 13.93], [-8.69, -6.85, 14.5], [-11.08, -4.75, 14.73], [-7.18, -11.15, 15.17], [-11.22, -8.15, 15.68], [-10.02, -11.0, 15.97], [-8.55, -3.57, 16.03], [-5.72, -2.12, 16.77], [-7.19, -6.05, 16.84], [-8.4, -8.9, 17.13], [-10.01, -5.9, 17.64], [-8.28, -0.98, 17.86], [-5.66, -10.15, 18.38], [-9.95, -3.35, 19.01], [-7.14, -4.25, 19.09], [-6.93, -7.25, 19.54], [-9.92, -7.97, 19.6], [-6.36, -1.79, 20.26], [-7.98, -10.12, 20.21], [-11.0, -5.42, 23.13], [-9.37, -2.7, 22.2], [-8.38, -5.47, 21.46], [-15.8, -10.13, 22.36], [-6.69, -7.2, 23.04], [-8.96, -0.5, 20.53], [-12.3, -2.29, 23.21], [-6.94, -0.56, 23.09], [-2.65, -1.0, 7.08], [-11.32, -10.21, 7.31], [-4.12, -3.49, 7.18], [-12.58, -4.08, 7.75], [-12.46, -7.3, 8.34], [-3.97, -7.96, 8.09], [-11.39, -1.24, 8.8], [-13.94, -10.47, 9.11], [-4.34, -5.38, 9.45], [-2.77, -2.49, 9.9], [-12.82, -5.27, 10.31], [-11.3, -9.26, 10.32], [-14.17, -7.76, 11.1], [-4.36, -0.41, 11.19], [-5.58, -3.19, 11.47], [-1.53, -0.24, 12.0], [-5.43, -6.62, 12.39], [-3.04, -4.51, 12.63], [-12.58, -8.96, 13.19], [-15.41, -9.76, 13.34], [-4.11, -1.61, 13.78], [-1.28, -2.4, 13.93], [-14.34, -6.85, 14.5], [-5.43, -4.75, 14.73], [-12.83, -11.15, 15.17], [-5.57, -8.15, 15.68], [-15.67, -11.0, 15.97], [-2.9, -3.57, 16.03], [-11.37, -2.12, 16.77], [-12.84, -6.05, 16.84], [-14.05, -8.9, 17.13], [-4.36, -5.9, 17.64], [-2.62, -0.86, 18.04], [-11.38, -10.21, 18.25], [-4.26, -3.25, 18.87], [-12.8, -3.99, 18.75], [-12.65, -6.89, 19.7], [-4.11, -8.0, 19.98], [-11.8, -1.24, 20.33], [-13.07, -9.62, 20.57], [-4.57, -5.28, 20.9], [-3.42, -2.06, 21.45], [-13.12, -4.54, 21.49], [-10.96, -8.82, 23.05], [-13.96, -7.21, 22.81], [-10.55, -10.94, 21.14], [-6.53, -3.85, 23.02], [-7.18, -10.47, 23.15], [-5.13, -5.54, 36.19], [-13.12, -5.54, 35.53], [-3.65, -7.17, 35.11], [-11.96, -7.17, 34.12], [-4.04, -5.54, 33.13], [-12.28, -5.54, 32.25], [-14.07, -7.17, 31.7], [-10.94, -7.17, 30.92], [-3.09, -5.54, 29.79], [-11.34, -5.53, 29.02], [-13.09, -7.16, 28.4], [-4.37, -5.54, 27.58], [-13.45, -5.59, 26.49], [-4.78, -7.12, 25.7], [-12.13, -7.11, 24.89], [-4.55, -5.55, 23.53], [-10.78, -7.17, 36.19], [-7.47, -7.17, 35.53], [-9.3, -8.79, 35.11], [-6.31, -8.79, 34.12], [-9.68, -7.17, 33.13], [-6.63, -7.17, 32.25], [-8.42, -8.79, 31.7], [-5.29, -8.79, 30.92], [-8.73, -7.17, 29.79], [-5.67, -7.16, 29.0], [-7.44, -8.79, 28.38], [-10.02, -7.16, 27.71], [-7.84, -7.16, 26.49], [-10.43, -8.75, 25.87], [-6.55, -8.79, 25.06], [-9.18, -7.21, 24.19], [-10.78, -10.41, 36.19], [-7.47, -10.41, 35.53], [-3.65, -0.67, 35.11], [-0.66, -0.67, 34.12], [-9.68, -10.41, 33.13], [-6.63, -10.41, 32.25], [-2.77, -0.67, 31.7], [-10.94, -0.67, 30.92], [-8.73, -10.41, 29.79], [-5.68, -10.42, 29.0], [-1.81, -0.69, 28.35], [-10.03, -10.43, 27.66], [-7.86, -10.39, 26.49], [-4.79, -0.68, 25.77], [-0.92, -0.66, 25.14], [-9.3, -10.39, 24.4], [-5.13, -8.79, 36.19], [-13.12, -8.79, 35.53], [-14.95, -10.42, 35.11], [-11.96, -10.41, 34.12], [-15.33, -8.79, 33.13], [-12.28, -8.79, 32.25], [-14.07, -10.41, 31.7], [-10.94, -10.41, 30.92], [-14.38, -8.79, 29.79], [-11.34, -8.8, 29.03], [-13.1, -10.41, 28.35], [-4.39, -8.79, 27.6], [-13.48, -8.74, 26.47], [-16.1, -10.43, 25.72], [-12.15, -10.31, 25.02], [-14.82, -8.89, 24.37], [-5.13, -2.3, 36.19], [-1.82, -2.3, 35.53], [-3.65, -3.92, 35.11], [-11.96, -3.92, 34.12], [-4.04, -2.3, 33.13], [-12.28, -2.3, 32.25], [-2.77, -3.92, 31.7], [-10.94, -3.92, 30.92], [-3.09, -2.3, 29.79], [-11.34, -2.29, 29.01], [-13.1, -3.92, 28.37], [-4.38, -2.31, 27.62], [-2.2, -2.35, 26.43], [-4.76, -3.95, 25.7], [-12.14, -4.03, 25.1], [-3.51, -2.27, 24.17], [-10.78, -0.67, 36.19], [-7.47, -0.67, 35.53], [-9.3, -2.3, 35.11], [-6.31, -2.3, 34.12], [-9.68, -0.67, 33.13], [-6.63, -0.67, 32.25], [-8.42, -2.3, 31.7], [-5.29, -2.3, 30.92], [-8.73, -0.67, 29.79], [-5.69, -0.68, 29.01], [-7.44, -2.27, 28.37], [-10.02, -0.68, 27.6], [-7.83, -0.64, 26.42], [-10.41, -2.3, 25.72], [-6.53, -2.27, 25.05], [-9.26, -0.73, 24.11], [-10.78, -3.92, 36.19], [-7.47, -3.92, 35.53], [-9.3, -5.54, 35.11], [-6.31, -5.54, 34.12], [-9.68, -3.92, 33.13], [-6.63, -3.92, 32.25], [-8.42, -5.54, 31.7], [-5.29, -5.54, 30.92], [-8.73, -3.92, 29.79], [-5.68, -3.92, 29.0], [-7.43, -5.54, 28.38], [-10.02, -3.89, 27.65], [-7.81, -3.9, 26.51], [-10.35, -5.58, 25.86], [-6.6, -5.54, 25.07], [-9.06, -3.96, 24.35]], "largest_force_eV_per_A": 0.054}, "notes_on_the_results": {"warnings": ["The joined cell has rearranged, moving an atom of Zr in Zr₃Te by 2.5 Å and an atom of P in NbP by 1.3 Å, and another search could end elsewhere."]}, "run_times": ["structure search with the learned potential PET-MAD and D3 (208 atoms): 679 s on 16 vCPUs (AMD EPYC).", "r²SCAN+rVV10 relaxation of a slab in our DFT code, 7 runs (96 to 208 atoms): 213 to 1,935 s each on 16 vCPUs (Intel Xeon).", "r²SCAN+rVV10 single point of a slab in our DFT code, 3 runs (208 atoms): 368 to 714 s each on 60 vCPUs (AMD EPYC, Intel Xeon).", "r²SCAN+rVV10 single point of a slab in our DFT code, 4 runs (96 to 112 atoms): 90 to 419 s each on 16 vCPUs (Intel Xeon)."]}